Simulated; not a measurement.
{"formula": "Sr2MnTaO6", "space_group": "P2_1/c", "property": "orbital make-up of the electronic states", "method": {"name": "r²SCAN+U (U = 1.7 eV on Mn), with Löwdin's projections of the states", "program": "our DFT code", "known_error": "In our tests on eleven compounds of Cr to Ni, VASP's U, which acts on other orbitals than our DFT code's, gave the d states 1 to 9 points more of the valence edge, in one made the lowest empty state another band's, and moved the d states' centre up by up to 0.4 eV and the anion's p down by up to 0.6 in the five where those were compared, while another choice of orbitals often changes a share by 10 to 60% of itself."}, "notes": ["Our DFT code projects the states on free atoms' orbitals, made orthogonal by Löwdin's method, and our own script averages over energy, so counts and shares are approximate.", "A shell's centre is the mean energy of the middle 80% of its filled states, over all its element's atoms, and its marks are the means around their 10% and 90% points. Its count includes its share of the bonds, so a formally empty shell has one too.", "What a shell has below the lowest energy that is counted, as in the 2s bands of N, O and F, is left out, so its count can be short.", "Energies are from the valence-band top, and states are counted down to −12 eV. A shell may have gaps between its marks, so its centre is a mean and needn't be a level. Weight in a distant band can pull a mark far out, and the centre too.", "The U lowers the filled states of the shell that it acts on and raises the empty ones, so these figures depend on its size.", "The shares of the highest filled and the lowest empty state are means over any states that are degenerate with them. Those within 0.3 eV can differ, since a flatter band nearby can outweigh that state.", "The rest of the states lies in shells that aren't named, such as most elements' outer s, or in no orbital, as between the atoms. Most metals' empty p shells aren't projected on, so their neighbours' counts and shares take in part of that weight.", "The empty d shell of Sr is projected on for the shares, and not for the counts.", "The d shell of Sr is wide enough to take in part of the neighbours' states, so its weight in the filled states can be too high.", "These states are calculated without spin–orbit coupling, which would split Ta 5d.", "The remaining notes are on the crystal's structure and ground state.", "In our tests on oxides, the gap in r²SCAN with a U missed measured ones by 0.5 eV on average, and was about as often too wide as too narrow.", "r²SCAN+U can choose the wrong magnetic order, or give one to a crystal that really has none."], "caution": "The crystal's structure or ground state is in some doubt; see the notes after the results.", "structure": {"cell": {"a": 5.486, "b": 5.477, "c": 9.963, "beta": 123.06}, "sites": [["Sr", "4e", 0.2449, 0.0116, 0.7494], ["Mn", "2a", 0, 0, 0], ["Ta", "2d", 0.5, 0, 0.5], ["O", "4e", 0.1988, 0.2269, 0.4795], ["O", "4e", 0.2524, 0.7192, 0.4793], ["O", "4e", 0.3064, 0.0034, 0.2657]], "relaxed_in": "r²SCAN+U (U = 1.7 eV on Mn)", "starting_structure": "a calculated one from the Open Quantum Materials Database"}, "values": {"filled_shells": {"Mn 3d": {"electrons_per_atom": 4.9, "centre_eV": -4.09, "lower_mark_eV": -6.0, "upper_mark_eV": -1.3}, "Ta 5d": {"electrons_per_atom": 2.4, "centre_eV": -4.87, "lower_mark_eV": -6.1, "upper_mark_eV": -3.3}, "O 2p": {"electrons_per_atom": 5.1, "centre_eV": -3.41, "lower_mark_eV": -5.7, "upper_mark_eV": -1.7}}, "shares_within_0.3_eV_of_the_valence_band_top_percent": {"O 2p": 56, "Mn 3d": 38, "Ta 5d": 1, "the rest": 5}, "shares_within_0.3_eV_of_the_conduction_band_bottom_percent": {"Mn 3d": 59, "O 2p": 22, "Ta 5d": 9, "the rest": 10}, "shares_of_the_highest_filled_state_percent": {"O 2p": 60, "Mn 3d": 36, "the rest": 4}, "shares_of_the_lowest_empty_state_percent": {"Mn 3d": 61, "O 2p": 17, "Ta 5d": 10, "the rest": 12}}, "ground_state": {"method": "r²SCAN+U", "program": "our DFT code", "energy_above_hull_meV_per_atom": 0, "magnetic_order": "antiferromagnetic"}, "notes_on_the_results": {"notes": ["The remaining notes are on the crystal's structure and ground state.", "In rougher runs, whose k-points may differ, another magnetic order has nearly the lowest one's energy, and a gap in r²SCAN+U that is about 0.8 eV wider.", "The electrons with a U may settle in several states, and this is the lowest that a search found in this cell."]}, "run_times": {"this_property": ["Our DFT code, r²SCAN+U single point with density of states, 2 runs (40 atoms, 4×4×4 k-mesh, 7×7×7 k-mesh for the density of states, spin-polarised): 3.9 to 4.1 min each on 16 vCPUs (AMD EPYC).", "Of these, the runs added for the analysis of the shells (methods run: r²SCAN+U) used 66 vCPU-minutes.", "Of these, the runs added for the analysis of the band edges (methods run: r²SCAN+U) used 63 vCPU-minutes.", "A calculation may also rest on runs that weren't added for it."]}}